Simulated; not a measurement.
{"formula": "Li2GeO3", "space_group": "Cmc2_1", "property": "point defect", "of": {"defect": "F on O's site", "site": ["O", "8b", 0.1532, 0.1813, 0.3974]}, "method": {"name": "HSE06 supercell at one k-point, with the atoms held where r²SCAN left them after a search in PBEsol, and corrected for its size", "program": "VASP 6.6.1, with our DFT code for the band gap and the permittivities, and pydefect 0.10.1 for the correction"}, "notes": ["Only the nearest neighbours are listed, so longer bonds may be left out.", "The remaining notes are on the crystal's structure and ground state.", "The gap in r²SCAN is typically 20 to 30% too narrow, by our tests."], "caution": "Some of these results are doubtful; see the notes after them.", "structure": {"cell": {"a": 9.583, "b": 5.449, "c": 4.852}, "sites": [["Li", "8b", 0.1755, 0.158, 0], ["Ge", "4a", 0, 0.3209, 0.4912], ["O", "4a", 0, 0.3655, 0.8621], ["O", "8b", 0.1532, 0.1813, 0.3974]], "relaxed_in": "r²SCAN", "starting_structure": "a measured one from the Crystallography Open Database"}, "values": {"host_band_gap_eV": 5.67, "stable_charges": [1, -1], "transition_levels": [{"charges": "+1/-1", "above_valence_band_eV": 4.13, "below_conduction_band_eV": 1.54}]}, "ground_state": {"method": "r²SCAN", "program": "our DFT code", "energy_above_hull_meV_per_atom": 5, "magnetic_order": "none"}, "notes_on_the_results": {"notes": ["Charges from +1 to −1 were calculated, in a supercell of 72 atoms whose images lie 9.6 Å apart. There, at one mean-value k-point, away from Γ, VASP relaxed 13 defect structures with PBEsol, and then, with r²SCAN, the best at each charge that the defect held. A relaxation stops, often at its first step in the second functional, once it is predicted to gain under 4 meV more in the first or 8 meV in the second, and that gain is counted. One that runs out of steps may have up to 50 meV left. The size correction (after Kumagai and Oba) uses a static permittivity of 5.8 to 7.5 by axis. Of two sites it is on the one that is lowest at a charge of +1, by 1.01 eV in PBEsol. Its other charges were started only there, and on another site its levels may differ.", "VASP then ran HSE06 on three of the defect's structures and on the perfect cell, with the atoms held. Those are the states that were stable in r²SCAN or might become so, and the hybrid hasn't tested any other charge. The valence-band top is the perfect cell's highest level, moved by r²SCAN's step from its k-point to the true top, and the gap of 5.7 eV is HSE06's by our DFT code.", "As the Fermi level rises through the gap, the defect's charge goes from +1 to −1. (+1/−1) lies 4.13 eV above the valence-band top and 1.54 eV below the conduction-band bottom. It takes more than one electron at once (negative U), and there the charge 0 lies 0.22 eV higher.", "Counting from the valence-band top, the study from r²SCAN's energies, in the same gap, has (+1/−1) at 4.04 eV.", "At a charge of +1, it has 1 Ge at 1.84 Å and 3 Li at 2.09 to 2.12 Å, where O had 1 Ge at 1.72 Å and 3 Li at 1.93 Å. At a charge of −1, it has 3 Li at 1.80 Å, where O had 1 Ge at 1.72 Å and 3 Li at 1.93 Å (of which 1 Ge is now 2.78 Å away), and lies 1.2 Å off the site.", "HSE06 often makes so wide a gap too narrow, by a few tenths of an eV or, in the widest, by over 2 eV, so levels may lie further from one edge or both than is given, and one just inside the true gap may be missed.", "The remaining notes are on the crystal's structure and ground state.", "The crystal lies 5 meV per atom above another structure of this formula, one built by analogy with a form of Li₂SnO₃, in space group C2/c."], "on_the_method": {"known_error": "Twenty donors' levels were 0.13 eV from measured ones on average, but the eight deeper than 0.1 eV were 0.3 off and the worst 1.2."}}, "run_times": {"this_property": ["Our DFT code, r²SCAN single point (12 atoms, 96 k-points): 5 s on 4 vCPUs (Intel Xeon 6975P-C).", "Our DFT code, HSE06 single point with band energies (12 atoms, 48 k-points, bands at 3 k-points): 31 s on 16 vCPUs (AMD EPYC).", "Our DFT code, r²SCAN single point with band energies (12 atoms, 162 k-points, bands at 4 k-points): 13 s on 4 vCPUs (AMD EPYC).", "Our DFT code, r²SCAN DFPT Γ-point phonons, permittivity and Born charges with their ground state (12 atoms, 96 k-points, further k-points of its own for the field's response): 35 s on 4 vCPUs (AMD EPYC 9R45).", "pydefect, finite-size charge corrections, 14 runs: 2 to 4 s each on 4 vCPUs, summing to 38 s.", "Its runs, timed or not, include those on the perfect crystal, and the semilocal search for the defect's structures."]}}